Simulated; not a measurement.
{"formula": "SrP", "space_group": "P-62m", "property": "lattice thermal conductivity", "of": {"temperature_K": 300}, "method": {"name": "the phonons' Boltzmann equation with three-phonon, four-phonon and isotope scattering, and wave-like tunnelling between branches, on forces from r²SCAN+rVV10", "program": "The DFT code, phono3py 4.13 and FourPhonon 1.3, with our own scripts for the force constants", "known_error": "In our test of r²SCAN near 300 K on 44 crystals that are bonded in three dimensions, it lay typically 13% above single crystals' measured values and 50% above polycrystals', and one in ten was off by a factor of 2."}, "notes": ["The conductivity is a mean over directions, for the perfect lattice as it is at 0 K, whether or not that survives to this temperature.", "The force constants were fitted to the forces in 90 randomly displaced supercells, with Born charges found by perturbation theory with r²SCAN.", "The strongest bonds set the cubic forces' share, which says little of a loosely held atom.", "The carriers' medians are weighted by the heat that each mode carries, and that of the free path needn't be the product of the other two. These medians follow whichever modes still carry the heat, so more scattering can raise them.", "Branches are counted from the lowest at each wavevector.", "The phonons' mesh has 891 wavevectors, and a listed mode's share of the heat is that of all its equivalent wavevectors together. The modes nearest Γ also stand for the longer waves that the mesh misses, so their shares, and those of the lowest frequencies, depend on the mesh.", "Tunnelling between branches is in the conductivity, and is left out of the shares of the heat and of the medians.", "The grains' walls are taken to scatter every phonon. The values by axis within one grain have the bulk crystal's tunnelling.", "An element's sites are numbered in the order in which the structure lists them.", "Wavevectors q are in the reciprocal axes of the conventional cell."], "caution": "The crystal's structure or ground state is in some doubt; see the notes after the results.", "values": {"conductivity_W_per_m_K": 5.7, "conductivity_by_axis_W_per_m_K": {"a": 5.6, "b": 5.6, "c": 6.0}, "isotopically_pure_conductivity_W_per_m_K": 5.7, "conductivity_in_100_nm_grains_W_per_m_K": 3.5, "conductivity_by_axis_within_one_100_nm_grain_W_per_m_K": {"a": 3.4, "b": 3.4, "c": 3.8}, "frequency_below_which_heat_is_carried_in_100_nm_grains_cm-1": {"50%": 75, "90%": 149}, "percent_of_heat_by_the_lowest_three_branches_in_100_nm_grains": 58, "lattice_thermal_diffusivity_mm2_per_s": 4.2, "isochoric_heat_capacity_MJ_per_m3_K": 1.37, "heat_carriers": {"median_free_path_nm": 43, "median_speed_km_per_s": 2.7, "median_lifetime_ps": 13, "percent_of_heat_capacity_that_carries_half_the_heat": 1.4}, "frequency_below_which_heat_is_carried_cm-1": {"50%": 57, "90%": 131}, "percent_of_heat_by_frequency_cm-1": {"0 to 20": 6, "20 to 40": 29, "40 to 60": 18, "60 to 80": 16, "80 to 100": 13, "100 to 120": 5, "120 to 140": 4, "140 to 160": 3, "160 to 180": 1, "over 180": 4}, "percent_of_heat_by_branch": {"1": 28, "2": 14, "3": 30, "4": 4, "5": 3, "6": 3, "7 to 36": 18}, "modes_that_carry_the_most_heat": [{"branch": 3, "at": "q = (1/9, 0, 0)", "equivalent_wavevectors": 6, "frequency_cm-1": 26, "speed_km_per_s": 4.9, "lifetime_ps": 92, "percent_of_heat": 5.9}, {"branch": 1, "at": "q = (1/9, 0, 1/11)", "equivalent_wavevectors": 12, "frequency_cm-1": 21, "speed_km_per_s": 2.8, "lifetime_ps": 160, "percent_of_heat": 5.8}, {"branch": 3, "at": "q = (0, 0, 1/11)", "equivalent_wavevectors": 2, "frequency_cm-1": 25, "speed_km_per_s": 5.0, "lifetime_ps": 190, "percent_of_heat": 4.4}, {"branch": 1, "at": "q = (1/9, 0, 0)", "equivalent_wavevectors": 6, "frequency_cm-1": 15, "speed_km_per_s": 2.8, "lifetime_ps": 200, "percent_of_heat": 4.1}, {"branch": 3, "at": "q = (1/9, 0, 1/11)", "equivalent_wavevectors": 12, "frequency_cm-1": 37, "speed_km_per_s": 5.0, "lifetime_ps": 20, "percent_of_heat": 2.3}, {"branch": 2, "at": "q = (1/9, 0, 1/11)", "equivalent_wavevectors": 12, "frequency_cm-1": 21, "speed_km_per_s": 2.9, "lifetime_ps": 43, "percent_of_heat": 1.7}, {"branch": 3, "at": "q = (2/9, 1/9, 0)", "equivalent_wavevectors": 12, "frequency_cm-1": 68, "speed_km_per_s": 4.5, "lifetime_ps": 22, "percent_of_heat": 1.5}, {"branch": 3, "at": "q = (2/9, 1/9, 1/11)", "equivalent_wavevectors": 24, "frequency_cm-1": 72, "speed_km_per_s": 4.3, "lifetime_ps": 12, "percent_of_heat": 1.5}], "heat_capacity_weighted_anharmonic_linewidth_percent_of_frequency": 1.4, "cubic_forces_at_classical_thermal_displacements_percent_of_harmonic": 21, "four_phonon_percent_of_heat_carrying_phonons_scattering": 5, "tunnelling_percent_of_conductivity": 3}, "structure": {"cell": {"a": 8.045, "c": 6.025}, "sites": [["Sr", "3f", 0.3049, 0, 0], ["Sr", "3g", 0.6399, 0, 0.5], ["P", "2e", 0, 0, 0.3133], ["P", "4h", "1/3", "2/3", 0.1919]], "relaxed_in": "r²SCAN+rVV10", "starting_structure": "a measured one from the Crystallography Open Database"}, "ground_state": {"method": "r²SCAN+rVV10", "program": "dft", "energy_above_hull_meV_per_atom": 0, "magnetic_order": "none"}, "notes_on_the_results": {"notes": ["The conductivity would be 5% higher without four-phonon scattering, and 1% lower in the relaxation-time approximation.", "Our own correction for the longest sound waves, which phono3py's mesh samples poorly, gives 11% of the conductivity.", "Tunnelling isn't calculated again for the mean values without four-phonon scattering, with one isotope of each element and in grains, but is held at 0.18 W/(m K).", "By the fitted force constants, the lowest optical mode at Γ is 107 cm⁻¹, moving the atoms mostly perpendicular to c, with 99% of its kinetic energy on Sr (65% on Sr2 and 34% on Sr1); and the lowest mode of the waves that double the cell, at M, is 66 cm⁻¹, moving the atoms mostly perpendicular to c, with 77% of its kinetic energy on Sr (42% on Sr2 and 36% on Sr1) and 23% on P (21% on P2).", "A separate calculation of its harmonic spectrum, by frozen waves, found no imaginary mode at its own wavevectors.", "The remaining notes are on the crystal's structure and ground state.", "At its size, the gap in r²SCAN+rVV10 is typically 20 to 40% too narrow, by our tests, and can be under half the real one."]}, "run_times": {"this_property": ["Drawing of randomly displaced supercells: 1 s on 4 vCPUs (Intel Xeon).", "r²SCAN+rVV10 single point, 94 runs: from 7 s (48 atoms, 4 k-points) to 33 s (60 atoms, 4 k-points) on 16 vCPUs, summing to 23 min.", "r²SCAN DFPT permittivity and Born charges with their ground state (12 atoms, 80 k-points, further k-points of its own for the field's response): 42 s on 16 vCPUs (AMD EPYC).", "phono3py and FourPhonon, phonon Boltzmann transport with three-phonon scattering and randomly sampled four-phonon processes, after a fit of force constants to given forces (12 atoms, 891 three-phonon q-points): 4.6 min on 16 vCPUs (AMD EPYC).", "Together these used 7.5 vCPU-hours."]}}